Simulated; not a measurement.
{"series": "Hf0.5Zr0.5O2 with 2 X on cation sites and 2 anion vacancies, in a cell of 32 formula units, as a (001) film at +2% strain", "what_changes": "the element X", "about": "These values are gathered from the members' own records, and the series may have further members that aren't given here. A pair of members is compared in the methods that have both. The methods disagree on it if two put it in opposite orders, each by more than any stated margin, and it's otherwise too close to tell if one is within that margin. Signs are counted likewise. A percentage is null where the mean size is within the margin. Agreement between methods doesn't show that they're right.", "quantities": [{"quantity": "the monoclinic (P2₁/c) phase's energy over that of the polar phase in the film's named orientation, in meV per formula unit", "methods_and_checks": ["DFT, from structures that the learned potential PET-MAD proposed. Each semilocal functional has its own relaxations, and any other method is a single point on those of r²SCAN+rVV10. A film is a bulk cell, strained from its own composition's stress-free polar phase. This phase takes its lowest orientation on that plane in r²SCAN+rVV10, while the polar one that it's set against isn't turned. The other methods mostly keep that orientation, which needn't be their lowest. The nearest checks against measurements follow, for r²SCAN+rVV10. The tetragonal phase's energy over the monoclinic's at 0 K, against the heats of that change in hot HfO2 and ZrO2: 28% too high on 2 values (mark 30%); the change is 98% off. This missed our marks. Whether the dopants with which one lab found a high remanent polarisation (Y, La, Sr, Ba, Nd, Sm and Er) favour polar over monoclinic HfO2, at 6.25%, more than those with a low one (Al, Ga, In, Mg, Co and Ni): 42 of 42 pairs go the right way. This met our marks. The order within either group wasn't tested. Which way HfO2's phases move with more Y, Sr, Ba, Mg or Ce, against experiment: 5 of 6 go the right way. This met our marks. The wrong one is Mg's."], "members": [{"member": "Sr", "r²SCAN": -52.8, "PBEsol": -53.3, "LDA": -41.9, "HSE06": -62.4}, {"member": "Mg", "r²SCAN": -86.7, "PBEsol": -86.2, "LDA": -76.0, "HSE06": -94.7}, {"member": "Ca", "r²SCAN": -68.9, "PBEsol": -69.2, "LDA": -58.5, "HSE06": -79.1}, {"member": "Ba", "r²SCAN": -39.5, "PBEsol": -41.1, "LDA": -29.7, "HSE06": -46.2}]}, {"quantity": "the tetragonal (P4₂/nmc) phase's energy over that of the polar phase in the film's named orientation, in meV per formula unit", "methods_and_checks": ["DFT, from structures that the learned potential PET-MAD proposed. Each semilocal functional has its own relaxations, and any other method is a single point on those of r²SCAN+rVV10. A film is a bulk cell, strained from its own composition's stress-free polar phase. This phase takes its lowest orientation on that plane in r²SCAN+rVV10, while the polar one that it's set against isn't turned. The other methods mostly keep that orientation, which needn't be their lowest. The nearest checks against measurements follow, for r²SCAN+rVV10. The tetragonal phase's energy over the monoclinic's at 0 K, against the heats of that change in hot HfO2 and ZrO2: 28% too high on 2 values (mark 30%); the change is 98% off. This missed our marks. Whether the dopants with which one lab found a high remanent polarisation (Y, La, Sr, Ba, Nd, Sm and Er) favour polar over monoclinic HfO2, at 6.25%, more than those with a low one (Al, Ga, In, Mg, Co and Ni): 42 of 42 pairs go the right way. This met our marks. The order within either group wasn't tested. Which way HfO2's phases move with more Y, Sr, Ba, Mg or Ce, against experiment: 5 of 6 go the right way. This met our marks. The wrong one is Mg's."], "members": [{"member": "Sr", "note": "Its own record lists a doubt. The cell that is listed as tetragonal is so only on average. It has distorted with the cell's own period, and only 27% of the Hf and Zr that could have eight bonds keep them. An undistorted tetragonal phase would lie higher.", "r²SCAN": -7.2, "PBEsol": -7.8, "LDA": -11.1, "HSE06": -9.6}, {"member": "Mg", "note": "Its own record lists a doubt. The cell that is listed as tetragonal is so only on average. It has distorted with the cell's own period, and only 44% of the Hf and Zr that could have eight bonds keep them. An undistorted tetragonal phase would lie higher. In r²SCAN, the tetragonal phase distorted past our own limits for counting it as that phase. In PBEsol, the tetragonal phase distorted past our own limits for counting it as that phase.", "LDA": 11.3, "HSE06": 15.3}, {"member": "Ca", "note": "Its own record lists a doubt. The cell that is listed as tetragonal is so only on average. It has distorted with the cell's own period, and only 31% of the Hf and Zr that could have eight bonds keep them. An undistorted tetragonal phase would lie higher.", "r²SCAN": -0.6, "PBEsol": -0.6, "LDA": -3.8, "HSE06": -2.2}, {"member": "Ba", "note": "Its own record lists a doubt. The cell that is listed as tetragonal is so only on average. It has distorted with the cell's own period, and only 27% of the Hf and Zr that could have eight bonds keep them. An undistorted tetragonal phase would lie higher.", "r²SCAN": 2.9, "PBEsol": 0.2, "LDA": -1.3, "HSE06": -0.3}]}, {"quantity": "the best-oriented polar phase's energy over that of the polar phase in the film's named orientation, in meV per formula unit", "methods_and_checks": ["DFT, from structures that the learned potential PET-MAD proposed. Each semilocal functional has its own relaxations, and any other method is a single point on those of r²SCAN+rVV10. A film is a bulk cell, strained from its own composition's stress-free polar phase. This phase takes its lowest orientation on that plane in r²SCAN+rVV10, while the polar one that it's set against isn't turned. The other methods mostly keep that orientation, which needn't be their lowest. The nearest checks against measurements follow, for r²SCAN+rVV10. The tetragonal phase's energy over the monoclinic's at 0 K, against the heats of that change in hot HfO2 and ZrO2: 28% too high on 2 values (mark 30%); the change is 98% off. This missed our marks. Whether the dopants with which one lab found a high remanent polarisation (Y, La, Sr, Ba, Nd, Sm and Er) favour polar over monoclinic HfO2, at 6.25%, more than those with a low one (Al, Ga, In, Mg, Co and Ni): 42 of 42 pairs go the right way. This met our marks. The order within either group wasn't tested. Which way HfO2's phases move with more Y, Sr, Ba, Mg or Ce, against experiment: 5 of 6 go the right way. This met our marks. The wrong one is Mg's."], "members": [{"member": "Sr", "r²SCAN+rVV10": -18.6, "r²SCAN": -17.7, "PBEsol": -17.2, "LDA": -17.8, "HSE06": -15.4}, {"member": "Mg", "r²SCAN+rVV10": -14.5, "r²SCAN": -14.4, "PBEsol": -13.6, "LDA": -13.5, "HSE06": -13.5}, {"member": "Ca", "r²SCAN+rVV10": -18.1, "r²SCAN": -17.6, "PBEsol": -16.9, "LDA": -17.3, "HSE06": -16.1}, {"member": "Ba", "r²SCAN+rVV10": -18.8, "r²SCAN": -17.5, "PBEsol": -17.6, "LDA": -18.8, "HSE06": -13.7}], "agreement": {"margin": 2.0, "all methods": {"on_each_member's_sign": {"agree": 4, "disagree": 0}, "on_each_pair's_order": {"agree": 1, "disagree": 0, "too_close_to_tell": 5}}, "r²SCAN against r²SCAN+rVV10": {"on_each_member's_sign": {"agree": 4, "disagree": 0}, "on_each_pair's_order": {"agree": 3, "disagree": 0, "too_close_to_tell": 3}, "mean_difference": 0.7, "mean_absolute_difference_as_percent_of_the_mean_size": 4.0, "mean_absolute_difference_in_changes_between_members_as_percent_of_their_mean_size": 29.9}, "PBEsol against r²SCAN+rVV10": {"on_each_member's_sign": {"agree": 4, "disagree": 0}, "on_each_pair's_order": {"agree": 3, "disagree": 0, "too_close_to_tell": 3}, "mean_difference": 1.18, "mean_absolute_difference_in_changes_between_members_as_percent_of_their_mean_size": 11.2}, "LDA against r²SCAN+rVV10": {"on_each_member's_sign": {"agree": 4, "disagree": 0}, "on_each_pair's_order": {"agree": 3, "disagree": 0, "too_close_to_tell": 3}, "mean_difference": 0.65, "mean_absolute_difference_as_percent_of_the_mean_size": 3.7, "mean_absolute_difference_in_changes_between_members_as_percent_of_their_mean_size": 22.4}, "HSE06 against r²SCAN+rVV10": {"on_each_member's_sign": {"agree": 4, "disagree": 0}, "on_each_pair's_order": {"agree": 1, "disagree": 0, "too_close_to_tell": 5}, "mean_difference": 2.83, "mean_absolute_difference_as_percent_of_the_mean_size": 16.1, "mean_absolute_difference_in_changes_between_members_as_percent_of_their_mean_size": 100.7}}}, {"quantity": "the polar phase's gap, in eV", "methods_and_checks": ["DFT, from structures that the learned potential PET-MAD proposed. Each semilocal functional has its own relaxations, and any other method is a single point on those of r²SCAN+rVV10. A film is a bulk cell, strained from its own composition's stress-free polar phase. The gap counts a defect's level. The nearest checks against measurements follow. The HSE06 gap, against a film of Hf0.5Zr0.5O2: 6% too high on 1 value (mark 10%). This met our marks."], "members": [{"member": "Sr", "r²SCAN+rVV10": 3.91, "r²SCAN": 3.96, "PBEsol": 3.47, "LDA": 3.43, "HSE06": 5.01}, {"member": "Mg", "r²SCAN+rVV10": 4.19, "r²SCAN": 4.25, "PBEsol": 3.74, "LDA": 3.72, "HSE06": 5.32}, {"member": "Ca", "r²SCAN+rVV10": 3.89, "r²SCAN": 3.97, "PBEsol": 3.5, "LDA": 3.46, "HSE06": 5.03}, {"member": "Ba", "r²SCAN+rVV10": 4.11, "r²SCAN": 4.13, "PBEsol": 3.61, "LDA": 3.58, "HSE06": 5.18}], "agreement": {"margin": 0.03, "all methods": {"on_each_member's_sign": {"agree": 4, "disagree": 0}, "on_each_pair's_order": {"agree": 5, "disagree": 0, "too_close_to_tell": 1}}, "r²SCAN against r²SCAN+rVV10": {"on_each_member's_sign": {"agree": 4, "disagree": 0}, "on_each_pair's_order": {"agree": 5, "disagree": 0, "too_close_to_tell": 1}, "mean_difference": 0.0525, "mean_absolute_difference_as_percent_of_the_mean_size": 1.3, "mean_absolute_difference_in_changes_between_members_as_percent_of_their_mean_size": 17.3}, "PBEsol against r²SCAN+rVV10": {"on_each_member's_sign": {"agree": 4, "disagree": 0}, "on_each_pair's_order": {"agree": 5, "disagree": 0, "too_close_to_tell": 1}, "mean_difference": -0.445, "mean_absolute_difference_as_percent_of_the_mean_size": 11.1, "mean_absolute_difference_in_changes_between_members_as_percent_of_their_mean_size": 30.9}, "LDA against r²SCAN+rVV10": {"on_each_member's_sign": {"agree": 4, "disagree": 0}, "on_each_pair's_order": {"agree": 5, "disagree": 0, "too_close_to_tell": 1}, "mean_difference": -0.478, "mean_absolute_difference_as_percent_of_the_mean_size": 11.9, "mean_absolute_difference_in_changes_between_members_as_percent_of_their_mean_size": 28.2}, "HSE06 against r²SCAN+rVV10": {"on_each_member's_sign": {"agree": 4, "disagree": 0}, "on_each_pair's_order": {"agree": 5, "disagree": 0, "too_close_to_tell": 1}, "mean_difference": 1.11, "mean_absolute_difference_as_percent_of_the_mean_size": 27.6, "mean_absolute_difference_in_changes_between_members_as_percent_of_their_mean_size": 21.8}}}, {"quantity": "the barrier to uniform reversal across the cation planes, in meV per formula unit", "methods_and_checks": ["DFT, from structures that the learned potential PET-MAD proposed. Each semilocal functional has its own relaxations, and any other method is a single point on those of r²SCAN+rVV10. A film is a bulk cell, strained from its own composition's stress-free polar phase. A barrier is its top over the starting state, so it leaves out the larger climb from any lower structure on the way. Barriers have no measured values. The nearest checks against measurements follow, for r²SCAN+rVV10. The steepest slope of a uniform reversal's energy against its polarisation, on the route where it's least, against the coercive fields along c of (111) HfO2 films with Ce, Y or Zr: 7.7 times as large on 5 values (mark 50%). This missed our marks. Films switch by nuclei and moving walls."], "members": [{"member": "Sr", "r²SCAN+rVV10": 135.5, "r²SCAN": 149.6, "PBEsol": 135.2, "LDA": 127.9, "HSE06": 164.5}, {"member": "Mg", "r²SCAN+rVV10": 158.4, "r²SCAN": 170.1, "PBEsol": 153.4, "LDA": 148.0, "HSE06": 182.9}, {"member": "Ca", "r²SCAN+rVV10": 144.7, "r²SCAN": 158.7, "PBEsol": 144.2, "LDA": 137.2, "HSE06": 174.4}, {"member": "Ba", "r²SCAN+rVV10": 132.9, "r²SCAN": 148.0, "PBEsol": 131.9, "LDA": 123.8, "HSE06": 160.9}], "agreement": {"margin": 2.0, "all methods": {"on_each_member's_sign": {"agree": 4, "disagree": 0}, "on_each_pair's_order": {"agree": 5, "disagree": 0, "too_close_to_tell": 1}}, "r²SCAN against r²SCAN+rVV10": {"on_each_member's_sign": {"agree": 4, "disagree": 0}, "on_each_pair's_order": {"agree": 5, "disagree": 0, "too_close_to_tell": 1}, "mean_difference": 13.7, "mean_absolute_difference_as_percent_of_the_mean_size": 9.6, "mean_absolute_difference_in_changes_between_members_as_percent_of_their_mean_size": 12.0}, "PBEsol against r²SCAN+rVV10": {"on_each_member's_sign": {"agree": 4, "disagree": 0}, "on_each_pair's_order": {"agree": 6, "disagree": 0}, "mean_difference": -1.7, "mean_absolute_difference_as_percent_of_the_mean_size": 1.2, "mean_absolute_difference_in_changes_between_members_as_percent_of_their_mean_size": 17.0}, "LDA against r²SCAN+rVV10": {"on_each_member's_sign": {"agree": 4, "disagree": 0}, "on_each_pair's_order": {"agree": 6, "disagree": 0}, "mean_difference": -8.65, "mean_absolute_difference_as_percent_of_the_mean_size": 6.1, "mean_absolute_difference_in_changes_between_members_as_percent_of_their_mean_size": 11.9}, "HSE06 against r²SCAN+rVV10": {"on_each_member's_sign": {"agree": 4, "disagree": 0}, "on_each_pair's_order": {"agree": 6, "disagree": 0}, "mean_difference": 27.8, "mean_absolute_difference_as_percent_of_the_mean_size": 19.5, "mean_absolute_difference_in_changes_between_members_as_percent_of_their_mean_size": 19.4}}}, {"quantity": "the barrier on the lowest free path found, in meV per formula unit", "methods_and_checks": ["DFT, from structures that the learned potential PET-MAD proposed. Each semilocal functional has its own relaxations, and any other method is a single point on those of r²SCAN+rVV10. A film is a bulk cell, strained from its own composition's stress-free polar phase. A barrier is its top over the starting state, so it leaves out the larger climb from any lower structure on the way. On a free path the rows of atoms needn't reverse in step, so its barrier depends on the cell's size. The main method is r²SCAN+rVV10. The other methods have only the saddle that is highest in the main one. Barriers have no measured values. The nearest checks against measurements follow, for r²SCAN+rVV10. The steepest slope of a uniform reversal's energy against its polarisation, on the route where it's least, against the coercive fields along c of (111) HfO2 films with Ce, Y or Zr: 7.7 times as large on 5 values (mark 50%). This missed our marks. Films switch by nuclei and moving walls."], "members": [{"member": "Sr", "note": "Not every route had a reversed state to search towards. Its own record lists a doubt. In PET-MAD the free path passes through a structure 31 meV per formula unit below both polar states. The barrier that is given counts from the start, and the climb out of that structure is larger.", "r²SCAN+rVV10": 29.5, "r²SCAN": 29.1, "PBEsol": 26.0, "LDA": 27.9, "HSE06": 28.9}, {"member": "Mg", "r²SCAN+rVV10": 21.7, "r²SCAN": 17.8, "PBEsol": 19.8, "LDA": 22.2, "HSE06": 17.5}, {"member": "Ca", "note": "Its rows are in step at its top. Not every route had a reversed state to search towards. Its own record lists a doubt. The structure found as the free path's top lies no higher than an end of its path in HSE06 (25.6 meV per formula unit), so it's no top there, and isn't given as a barrier.", "r²SCAN+rVV10": 32.0, "r²SCAN": 26.7, "PBEsol": 30.7, "LDA": 38.4}, {"member": "Ba", "note": "Not every route had a reversed state to search towards.", "r²SCAN+rVV10": 36.1, "r²SCAN": 29.9, "PBEsol": 29.6, "LDA": 38.2, "HSE06": 27.8}], "agreement": {"margin": 2.0, "all methods": {"on_each_member's_sign": {"agree": 4, "disagree": 0}, "on_each_pair's_order": {"agree": 3, "disagree": 1, "too_close_to_tell": 2}}, "r²SCAN against r²SCAN+rVV10": {"on_each_member's_sign": {"agree": 4, "disagree": 0}, "on_each_pair's_order": {"agree": 4, "disagree": 1, "too_close_to_tell": 1}, "mean_difference": -3.95, "mean_absolute_difference_as_percent_of_the_mean_size": 13.2, "mean_absolute_difference_in_changes_between_members_as_percent_of_their_mean_size": 41.1}, "PBEsol against r²SCAN+rVV10": {"on_each_member's_sign": {"agree": 4, "disagree": 0}, "on_each_pair's_order": {"agree": 5, "disagree": 0, "too_close_to_tell": 1}, "mean_difference": -3.3, "mean_absolute_difference_as_percent_of_the_mean_size": 11.1, "mean_absolute_difference_in_changes_between_members_as_percent_of_their_mean_size": 37.6}, "LDA against r²SCAN+rVV10": {"on_each_member's_sign": {"agree": 4, "disagree": 0}, "on_each_pair's_order": {"agree": 5, "disagree": 0, "too_close_to_tell": 1}, "mean_difference": 1.85, "mean_absolute_difference_as_percent_of_the_mean_size": 8.9, "mean_absolute_difference_in_changes_between_members_as_percent_of_their_mean_size": 56.0}, "HSE06 against r²SCAN+rVV10": {"on_each_member's_sign": {"agree": 3, "disagree": 0}, "on_each_pair's_order": {"agree": 2, "disagree": 0, "too_close_to_tell": 1}, "mean_difference": -4.37, "mean_absolute_difference_as_percent_of_the_mean_size": 15.0, "mean_absolute_difference_in_changes_between_members_as_percent_of_their_mean_size": 53.5}}}, {"quantity": "the polarisation that reverses across the cation planes, in μC/cm²", "methods_and_checks": ["DFT, from structures that the learned potential PET-MAD proposed. Each semilocal functional has its own relaxations, and any other method is a single point on those of r²SCAN+rVV10. A film is a bulk cell, strained from its own composition's stress-free polar phase. The nearest checks against measurements follow, for r²SCAN+rVV10. The polarisation by the tetragonal route, against spontaneous ones inferred from Y-doped HfO2 films: 12% off on 3 values (mark 20%). This met our marks. That polarisation, against √3 times the remanent one of (111) HfO2 films with Ce, Y or Zr: 2.1 times as large on 5 values (mark 20%); the changes are 46% off; 2 of 2 go the right way. This missed our marks. A remanent value counts only the part of a film that is polar and switches."], "members": [{"member": "Sr", "r²SCAN+rVV10": 65.2, "r²SCAN": 67.4, "PBEsol": 65.2, "LDA": 63.6}, {"member": "Mg", "r²SCAN+rVV10": 70.4, "r²SCAN": 71.9, "PBEsol": 69.8, "LDA": 69.0}, {"member": "Ca", "r²SCAN+rVV10": 66.1, "r²SCAN": 67.9, "PBEsol": 65.8, "LDA": 64.5}, {"member": "Ba", "r²SCAN+rVV10": 64.2, "r²SCAN": 67.4, "PBEsol": 64.5, "LDA": 62.2}], "agreement": {"margin": 0.3, "all methods": {"on_each_member's_sign": {"agree": 4, "disagree": 0}, "on_each_pair's_order": {"agree": 5, "disagree": 0, "too_close_to_tell": 1}}, "r²SCAN against r²SCAN+rVV10": {"on_each_member's_sign": {"agree": 4, "disagree": 0}, "on_each_pair's_order": {"agree": 5, "disagree": 0, "too_close_to_tell": 1}, "mean_difference": 2.18, "mean_absolute_difference_as_percent_of_the_mean_size": 3.3, "mean_absolute_difference_in_changes_between_members_as_percent_of_their_mean_size": 28.2}, "PBEsol against r²SCAN+rVV10": {"on_each_member's_sign": {"agree": 4, "disagree": 0}, "on_each_pair's_order": {"agree": 6, "disagree": 0}, "mean_difference": -0.15, "mean_absolute_difference_as_percent_of_the_mean_size": 0.5, "mean_absolute_difference_in_changes_between_members_as_percent_of_their_mean_size": 15.4}, "LDA against r²SCAN+rVV10": {"on_each_member's_sign": {"agree": 4, "disagree": 0}, "on_each_pair's_order": {"agree": 6, "disagree": 0}, "mean_difference": -1.65, "mean_absolute_difference_as_percent_of_the_mean_size": 2.5, "mean_absolute_difference_in_changes_between_members_as_percent_of_their_mean_size": 9.2}}}]}